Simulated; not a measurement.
{"material": "amorphous Nb₀.₈Zr₀.₂O₂.₄ on monolayer WSe₂", "family": "amorphous insulators on monolayer channels", "design": {"channel": "WSe2", "host": "Nb", "guest": "Zr", "share": 0.2, "nitrogen": 0}, "what": "one periodic stack of amorphous Nb₀.₈Zr₀.₂O₂.₄ and monolayer WSe₂, with two interfaces", "formula": "Nb28W12Zr7H8O88Se24", "method": "A stack is periodic, with one perfect trigonal prismatic sheet of 12 formula units between the two faces of a film of the insulator. The film was melted and quenched alone by the learned potential PET-MAD, with every mass set to 25 u, and four hydrogens on each face, which extra anions balance (two H₂O in an oxide). Restraints kept it within 21 Å, the anions apart, and each hydrogen on an anion near its face. That potential, with D3's dispersion, laid the sheet on the film and set the stack's height. Then r²SCAN+rVV10 relaxed its atoms for up to about eight steps at Γ, and r²SCAN at one other k-point lined up the sheet and the film's middle by the potentials at their atoms. The insulator's edges are medians over 6 cells of the glass alone, which PET-MAD quenched and r²SCAN relaxed. They are from PBE0 with 1/ε∞ of exact exchange, in one snapshot of PET-MAD's zero-point and 300 K vibrations. The sheet is cut from the 2H crystal, as r²SCAN+rVV10 relaxes that. Its edges are the free sheet's in HSE06, each moved as spin–orbit coupling moves r²SCAN's. The code is our DFT code, but for the crystal, the spin–orbit shifts and the glass's ε∞, which are VASP's.", "check_against_measurements": {"summary": "This method failed its check, against 20 barriers for holes by photoemission on MoS₂ and WS₂ of one or more layers. A change of insulator was 1.31 eV off (root mean square), where 0.5 was allowed and predicting no change gives 1.28. The values were 1.0 eV off, and the worst, one each of TiO₂ and ZnO, 2.5 eV. Three changes of channel on silica were 0.95 eV off, against 0.57. Six conduction edges by internal photoemission were from 0.4 eV too low to 1.4 eV too high. These figures are from before hydrogen was tethered to the anions in the melt. The channel's gap, which the barrier for electrons subtracts, is unchecked, as are the density, the permittivity and the bonds.", "properties": {}}, "caveats": ["The barriers rest on the dipoles of the film's faces, which the potential and the assumed amount of hydrogen set, and the standard errors leave that out. The potential feels no long-range field, and nothing keeps a film unpolarised. So a stack's barriers are for the film's middle, between faces whose own can differ by 2 eV. An insulator that is grown on a sheet may meet it quite differently, and its screening of the sheet's gap isn't included.", "A stack has a gap if r²SCAN gives it over 0.3 eV at its one k-point. The others are averaged in, and the mean is unsound if they are the majority.", "By our own rule, a cell is partly crystallised if its cations' strongest Bragg peak is over half a perfect crystal's. Glassy ones have 0.15 to 0.4 of it, and some lie between.", "The hybrid's gaps of these glasses can miss those of real films by about 2 eV either way. Silica's is 9.9 eV against a measured 8.9 (Afanas'ev and Stesmans, 2000).", "The quick quench leaves defects in some films, such as molecules of water, or silicon with under four anions."], "this_stack": {"electron_barrier_ev": -0.149, "hole_barrier_ev": 3.506, "r2scan_gap_at_one_k_point_ev": 1.261}, "mean_of_all_stacks": {"electron_barrier_ev": -0.336, "hole_barrier_ev": 3.692, "percent_with_a_gap": 93.75}, "partly_crystallised": false, "strongest_bragg_peak_of_the_cations": 0.335, "closest_pair_across_without_hydrogen": {"atoms": "Se–O", "angstrom": 2.98}, "hydrogens_on_no_anion": 0, "oxygens_with_two_or_more_hydrogens": 0, "quench_ps": 14.1, "structure_from_learned_potential": {"lattice_angstrom": [[11.424, 0.0, 0.0], [-5.712, 9.894, 0.0], [0.0, 0.0, 26.325]], "sites_fractional": [["W", 0.154, 0.6763, 0.0691], ["Se", 0.8211, 0.3434, 0.0058], ["Se", 0.8212, 0.3434, 0.1326], ["W", 0.32, 0.009, 0.0693], ["Se", 0.9878, 0.6766, 0.0059], ["Se", 0.9876, 0.6764, 0.1326], ["W", 0.1536, 0.1766, 0.0696], ["Se", 0.8213, 0.8437, 0.0059], ["Se", 0.8207, 0.8433, 0.1326], ["W", 0.3207, 0.5109, 0.0684], ["Se", 0.9877, 0.1765, 0.006], ["Se", 0.9877, 0.1767, 0.1327], ["W", 0.4874, 0.8437, 0.0692], ["Se", 0.1532, 0.5098, 0.0056], ["Se", 0.1545, 0.5097, 0.1322], ["W", 0.4882, 0.3441, 0.069], ["Se", 0.1526, 0.0093, 0.007], ["Se", 0.1535, 0.0094, 0.1323], ["W", 0.6549, 0.6772, 0.0691], ["Se", 0.3209, 0.3426, 0.0058], ["Se", 0.3213, 0.3454, 0.1312], ["W", 0.8209, 0.0101, 0.0693], ["Se", 0.4883, 0.6781, 0.006], ["Se", 0.4874, 0.6764, 0.132], ["W", 0.6554, 0.1768, 0.0692], ["Se", 0.3208, 0.8435, 0.006], ["Se", 0.3203, 0.843, 0.1325], ["W", 0.8214, 0.51, 0.0692], ["Se", 0.4881, 0.1765, 0.0066], ["Se", 0.4878, 0.1767, 0.1318], ["W", 0.9866, 0.8423, 0.0695], ["Se", 0.655, 0.5101, 0.006], ["Se", 0.6544, 0.5104, 0.1322], ["W", 0.9872, 0.3431, 0.0692], ["Se", 0.6545, 0.01, 0.0059], ["Se", 0.6542, 0.0098, 0.1326], ["O", 0.4941, 0.4097, 0.7096], ["O", 0.7555, 0.016, 0.5357], ["O", 0.97, 0.3847, 0.306], ["Zr", 0.8867, 0.3504, 0.3846], ["O", 0.7841, 0.1321, 0.3933], ["O", 0.9928, 0.0106, 0.5459], ["Nb", 0.706, 0.9526, 0.385], ["Nb", 0.3549, 0.7146, 0.3718], ["Nb", 0.0544, 0.0655, 0.771], ["O", 0.207, 0.1647, 0.7323], ["O", 0.1915, 0.1119, 0.4707], ["Nb", 0.6195, 0.7981, 0.7659], ["O", 0.561, 0.5231, 0.4533], ["O", 0.998, 0.5609, 0.3845], ["O", 0.0945, 0.0933, 0.3667], ["Nb", 0.8686, 0.7831, 0.6896], ["O", 0.7486, 0.8616, 0.8099], ["Nb", 0.3058, 0.1103, 0.8565], ["Nb", 0.4548, 0.4579, 0.3927], ["O", 0.6492, 0.9026, 0.7049], ["O", 0.8816, 0.7407, 0.2844], ["O", 0.2798, 0.8299, 0.6417], ["O", 0.1441, 0.2959, 0.2634], ["O", 0.7897, 0.6682, 0.6263], ["O", 0.0866, 0.8109, 0.5694], ["O", 0.4091, 0.0631, 0.8144], ["O", 0.045, 0.2203, 0.8081], ["O", 0.2646, 0.4501, 0.8296], ["O", 0.3608, 0.706, 0.7159], ["O", 0.9772, 0.1419, 0.4649], ["Nb", 0.6654, 0.4318, 0.7419], ["O", 0.9101, 0.0775, 0.7391], ["O", 0.6763, 0.694, 0.5372], ["O", 0.7073, 0.8696, 0.4445], ["O", 0.3065, 0.197, 0.2212], ["O", 0.8626, 0.2459, 0.705], ["O", 0.7269, 0.4757, 0.5299], ["Zr", 0.2297, 0.1702, 0.2902], ["Zr", 0.4782, 0.8739, 0.6544], ["O", 0.2659, 0.386, 0.4422], ["O", 0.5145, 0.8831, 0.7955], ["O", 0.2608, 0.5909, 0.3171], ["Nb", 0.5454, 0.5095, 0.5239], ["O", 0.8444, 0.5516, 0.7627], ["O", 0.009, 0.7236, 0.6746], ["O", 0.2601, 0.4183, 0.7259], ["Nb", 0.4549, 0.4832, 0.8393], ["Nb", 0.1543, 0.3967, 0.3174], ["O", 0.7168, 0.3009, 0.344], ["O", 0.9885, 0.8898, 0.7454], ["O", 0.9945, 0.6247, 0.4802], ["O", 0.2073, 0.9018, 0.4637], ["Nb", 0.2031, 0.4933, 0.4859], ["O", 0.5437, 0.0992, 0.498], ["O", 0.2949, 0.3521, 0.3401], ["O", 0.6173, 0.2665, 0.763], ["O", 0.3042, 0.0593, 0.5465], ["O", 0.5807, 0.4456, 0.354], ["O", 0.9865, 0.6646, 0.8656], ["O", 0.207, 0.6742, 0.8069], ["O", 0.2277, 0.6163, 0.5381], ["O", 0.5411, 0.5986, 0.8947], ["O", 0.2945, 0.6425, 0.4365], ["O", 0.8149, 0.918, 0.3423], ["O", 0.1254, 0.0351, 0.8338], ["O", 0.2881, 0.3953, 0.6292], ["O", 0.5888, 0.2094, 0.5924], ["Nb", 0.2832, 0.5436, 0.597], ["O", 0.78, 0.3706, 0.4451], ["O", 0.4636, 0.6195, 0.3749], ["O", 0.3019, 0.0379, 0.9142], ["O", 0.9246, 0.5339, 0.5886], ["O", 0.1768, 0.9631, 0.3094], ["O", 0.4345, 0.6883, 0.622], ["O", 0.5457, 0.4276, 0.5937], ["O", 0.3758, 0.3014, 0.8649], ["O", 0.4078, 0.2628, 0.4118], ["Zr", 0.3831, 0.1118, 0.4638], ["O", 0.0567, 0.3138, 0.3779], ["O", 0.4772, 0.0927, 0.4009], ["Nb", 0.8299, 0.0843, 0.6702], ["Nb", 0.1272, 0.1969, 0.4255], ["Zr", 0.8029, 0.8718, 0.5089], ["O", 0.3351, 0.1895, 0.6405], ["Nb", 0.9175, 0.2583, 0.7759], ["Nb", 0.5468, 0.053, 0.7746], ["Zr", 0.9621, 0.192, 0.5433], ["O", 0.7188, 0.4213, 0.6728], ["O", 0.1503, 0.5593, 0.6333], ["Nb", 0.1073, 0.7058, 0.6231], ["Nb", 0.5357, 0.2461, 0.3597], ["O", 0.3946, 0.5261, 0.5324], ["Zr", 0.9886, 0.5588, 0.8081], ["O", 0.4216, 0.1889, 0.3059], ["O", 0.2398, 0.7914, 0.3762], ["O", 0.6761, 0.0511, 0.6328], ["O", 0.588, 0.4769, 0.8042], ["O", 0.8384, 0.2773, 0.5388], ["Nb", 0.9736, 0.9058, 0.3208], ["Nb", 0.2695, 0.5665, 0.7588], ["O", 0.9439, 0.8303, 0.4805], ["Nb", 0.4344, 0.2179, 0.58], ["Nb", 0.3229, 0.3174, 0.6857], ["Nb", 0.0742, 0.7284, 0.417], ["Nb", 0.7509, 0.5005, 0.6082], ["O", 0.464, 0.6209, 0.7892], ["Nb", 0.8682, 0.4483, 0.5041], ["O", 0.8719, 0.9261, 0.6588], ["O", 0.4838, 0.9208, 0.5764], ["Nb", 0.6266, 0.0766, 0.5538], ["O", 0.4874, 0.0137, 0.7098], ["O", 0.0294, 0.0262, 0.2688], ["O", 0.0266, 0.418, 0.4653], ["O", 0.9548, 0.1709, 0.6197], ["O", 0.5237, 0.8768, 0.3609], ["Nb", 0.102, 0.9336, 0.5186], ["O", 0.8979, 0.3677, 0.8274], ["O", 0.0695, 0.4656, 0.7572], ["O", 0.1422, 0.3591, 0.5431], ["O", 0.7339, 0.1277, 0.7918], ["O", 0.7081, 0.6971, 0.7257], ["O", 0.9917, 0.8045, 0.3815], ["O", 0.452, 0.2966, 0.5126], ["H", 0.8422, 0.6545, 0.3014], ["H", 0.9214, 0.3852, 0.2764], ["H", 0.2265, 0.9384, 0.3327], ["H", 0.3898, 0.1954, 0.2201], ["H", 0.6261, 0.6819, 0.8914], ["H", 0.1834, 0.3584, 0.8292], ["H", 0.9985, 0.7337, 0.8884], ["H", 0.2699, 0.7608, 0.8211]]}, "structure_after_r2scan": {"lattice_angstrom": [[11.424, 0.0, 0.0], [-5.712, 9.894, 0.0], [0.0, 0.0, 26.325]], "sites_fractional": [["W", 0.1555, 0.7145, 0.071], ["Se", 0.8225, 0.3814, 0.007], ["Se", 0.822, 0.3811, 0.1343], ["W", 0.3204, 0.047, 0.0705], ["Se", 0.989, 0.7146, 0.0074], ["Se", 0.9883, 0.7145, 0.1343], ["W", 0.1547, 0.2145, 0.0712], ["Se", 0.8213, 0.8813, 0.0073], ["Se", 0.8215, 0.8812, 0.1345], ["W", 0.3216, 0.5479, 0.0705], ["Se", 0.9883, 0.2143, 0.0074], ["Se", 0.9881, 0.2143, 0.1346], ["W", 0.4881, 0.8815, 0.071], ["Se", 0.1548, 0.5478, 0.0072], ["Se", 0.1553, 0.5475, 0.1343], ["W", 0.4879, 0.3815, 0.0705], ["Se", 0.1534, 0.0479, 0.0077], ["Se", 0.1531, 0.0462, 0.1341], ["W", 0.6551, 0.715, 0.0709], ["Se", 0.3206, 0.3804, 0.0071], ["Se", 0.3217, 0.3823, 0.1341], ["W", 0.8216, 0.0477, 0.0709], ["Se", 0.4883, 0.7155, 0.0075], ["Se", 0.488, 0.7143, 0.1343], ["W", 0.6563, 0.2148, 0.0704], ["Se", 0.3216, 0.8808, 0.0075], ["Se", 0.3213, 0.8815, 0.1345], ["W", 0.8222, 0.5475, 0.0708], ["Se", 0.4882, 0.2143, 0.0073], ["Se", 0.4896, 0.2145, 0.1329], ["W", 0.9872, 0.8807, 0.0707], ["Se", 0.6559, 0.5484, 0.0076], ["Se", 0.655, 0.5477, 0.1341], ["W", 0.9883, 0.381, 0.0708], ["Se", 0.6549, 0.0474, 0.0072], ["Se", 0.6553, 0.0483, 0.1342], ["O", 0.4931, 0.3957, 0.7129], ["O", 0.7559, 0.0091, 0.5363], ["O", 0.967, 0.3755, 0.3056], ["Zr", 0.8823, 0.3386, 0.3836], ["O", 0.7791, 0.122, 0.3927], ["O", 0.9948, 0.0041, 0.5448], ["Nb", 0.7023, 0.9424, 0.3841], ["Nb", 0.3506, 0.7025, 0.3686], ["Nb", 0.0554, 0.0516, 0.7693], ["O", 0.2106, 0.1544, 0.7316], ["O", 0.1885, 0.1019, 0.4695], ["Nb", 0.6247, 0.792, 0.7639], ["O", 0.5603, 0.51, 0.4514], ["O", 0.9989, 0.5494, 0.3846], ["O", 0.0915, 0.0783, 0.3667], ["Nb", 0.8663, 0.772, 0.685], ["O", 0.7657, 0.8646, 0.8022], ["Nb", 0.3051, 0.098, 0.8556], ["Nb", 0.4498, 0.4438, 0.3914], ["O", 0.6522, 0.8944, 0.7031], ["O", 0.8663, 0.7252, 0.2851], ["O", 0.2776, 0.8182, 0.6421], ["O", 0.1338, 0.2777, 0.2638], ["O", 0.7877, 0.6541, 0.6221], ["O", 0.0858, 0.7996, 0.5685], ["O", 0.4138, 0.0478, 0.817], ["O", 0.0479, 0.207, 0.8063], ["O", 0.265, 0.4418, 0.8274], ["O", 0.3676, 0.6991, 0.7149], ["O", 0.9714, 0.1263, 0.4631], ["Nb", 0.6706, 0.4273, 0.7456], ["O", 0.9204, 0.0745, 0.7339], ["O", 0.6763, 0.6873, 0.5349], ["O", 0.6998, 0.8624, 0.4447], ["O", 0.3148, 0.2108, 0.2236], ["O", 0.8691, 0.2431, 0.7027], ["O", 0.7258, 0.468, 0.5284], ["Zr", 0.2268, 0.1567, 0.2891], ["Zr", 0.4792, 0.8677, 0.6544], ["O", 0.2643, 0.375, 0.441], ["O", 0.5236, 0.8772, 0.7949], ["O", 0.2587, 0.5786, 0.315], ["Nb", 0.5495, 0.5021, 0.5221], ["O", 0.8497, 0.5422, 0.7665], ["O", 0.0054, 0.7082, 0.6722], ["O", 0.2613, 0.4109, 0.7238], ["Nb", 0.4551, 0.4759, 0.8397], ["Nb", 0.1478, 0.3827, 0.3159], ["O", 0.7135, 0.2905, 0.3433], ["O", 0.9889, 0.8804, 0.7396], ["O", 0.9971, 0.6151, 0.4797], ["O", 0.2063, 0.8925, 0.4631], ["Nb", 0.2039, 0.4844, 0.4848], ["O", 0.5441, 0.1011, 0.5013], ["O", 0.288, 0.337, 0.3403], ["O", 0.621, 0.2607, 0.7657], ["O", 0.3017, 0.0504, 0.5459], ["O", 0.5721, 0.4306, 0.3507], ["O", 0.9913, 0.6345, 0.8726], ["O", 0.214, 0.6674, 0.8065], ["O", 0.233, 0.6091, 0.5363], ["O", 0.5155, 0.573, 0.8999], ["O", 0.2812, 0.6286, 0.4332], ["O", 0.8141, 0.9077, 0.344], ["O", 0.1255, 0.0173, 0.8306], ["O", 0.2965, 0.3912, 0.6289], ["O", 0.6007, 0.2153, 0.5934], ["Nb", 0.2898, 0.5362, 0.596], ["O", 0.7809, 0.3642, 0.4446], ["O", 0.4556, 0.6052, 0.3761], ["O", 0.299, 0.0373, 0.9155], ["O", 0.9214, 0.5188, 0.5865], ["O", 0.1702, 0.9461, 0.3064], ["O", 0.4396, 0.6846, 0.62], ["O", 0.5466, 0.4196, 0.5928], ["O", 0.3723, 0.2891, 0.8577], ["O", 0.4061, 0.2511, 0.4114], ["Zr", 0.3801, 0.1015, 0.4636], ["O", 0.0528, 0.3017, 0.3774], ["O", 0.4787, 0.0817, 0.4024], ["Nb", 0.8335, 0.0801, 0.6686], ["Nb", 0.1229, 0.1851, 0.4239], ["Zr", 0.8031, 0.8662, 0.5074], ["O", 0.3398, 0.1847, 0.6385], ["Nb", 0.9238, 0.2503, 0.774], ["Nb", 0.5504, 0.0459, 0.775], ["Zr", 0.9644, 0.187, 0.5413], ["O", 0.7214, 0.4203, 0.6756], ["O", 0.1528, 0.5489, 0.6308], ["Nb", 0.1075, 0.6942, 0.6215], ["Nb", 0.5321, 0.2327, 0.3596], ["O", 0.3968, 0.5173, 0.5312], ["Zr", 0.9956, 0.5465, 0.8108], ["O", 0.4142, 0.1679, 0.3076], ["O", 0.2405, 0.7852, 0.3732], ["O", 0.6768, 0.0473, 0.6324], ["O", 0.5969, 0.4798, 0.8065], ["O", 0.8375, 0.2679, 0.5385], ["Nb", 0.9686, 0.8904, 0.3196], ["Nb", 0.2752, 0.5596, 0.7584], ["O", 0.9419, 0.8211, 0.4802], ["Nb", 0.4383, 0.2098, 0.5785], ["Nb", 0.3258, 0.3081, 0.6862], ["Nb", 0.0779, 0.7187, 0.4154], ["Nb", 0.7475, 0.4834, 0.6084], ["O", 0.4675, 0.6154, 0.789], ["Nb", 0.8695, 0.4418, 0.504], ["O", 0.8671, 0.9141, 0.655], ["O", 0.483, 0.9207, 0.5771], ["Nb", 0.6311, 0.0744, 0.5551], ["O", 0.4881, 0.0056, 0.7103], ["O", 0.0247, 0.0122, 0.2685], ["O", 0.0245, 0.4026, 0.467], ["O", 0.9572, 0.1639, 0.6175], ["O", 0.5212, 0.8624, 0.3582], ["Nb", 0.1007, 0.9245, 0.5182], ["O", 0.9038, 0.3534, 0.8273], ["O", 0.0736, 0.4571, 0.7574], ["O", 0.1461, 0.351, 0.543], ["O", 0.7401, 0.1197, 0.788], ["O", 0.7093, 0.6852, 0.7228], ["O", 0.993, 0.7927, 0.3808], ["O", 0.4494, 0.2883, 0.512], ["H", 0.808, 0.637, 0.2996], ["H", 0.9206, 0.3802, 0.2759], ["H", 0.2206, 0.9194, 0.3286], ["H", 0.3966, 0.2091, 0.2161], ["H", 0.5952, 0.5968, 0.9204], ["H", 0.1858, 0.3487, 0.8269], ["H", 0.0104, 0.677, 0.9053], ["H", 0.2776, 0.7542, 0.8207]]}, "definitions": "The barrier for holes is the channel's valence edge less the insulator's, and that for electrons is the insulator's conduction edge less the channel's. By our own rule, the glass's valence edge passes over one filled level for every 20 anions, which in oxides usually puts it 0.2 to 0.7 eV under the highest, and with nitrogen can put it further. Its conduction edge passes over up to as many empty levels that are spread over fewer than ten atoms.", "run_times": ["r²SCAN and HSE06 on the channel in our DFT code, 2 runs (3 to 12 atoms): 24 to 45 s each on 16 vCPUs (AMD EPYC, Intel Xeon).", "melt, quench and vibrations of the glass with PET-MAD, 6 runs (102 atoms): 2,192 to 2,818 s each on 4 vCPUs (AMD EPYC).", "r²SCAN relaxation of the glass in our DFT code, 6 runs (102 atoms): 332 to 921 s each on 16 vCPUs (AMD EPYC, Intel Xeon).", "levels of the glass in our DFT code, once with HSE06 and twice with dielectric-dependent PBE0, 6 runs (102 atoms): 300 to 539 s each on 16 vCPUs (AMD EPYC).", "melt and quench of the film with PET-MAD, 16 runs (131 atoms): 1,866 to 2,802 s each on 4 vCPUs (AMD EPYC).", "relaxation of the sheet on the film with PET-MAD and D3, 16 runs (167 atoms): 266 to 1,051 s each on 4 vCPUs (AMD EPYC).", "r²SCAN+rVV10 relaxation of the stack in our DFT code, 16 runs (167 atoms): 84 to 233 s each on 16 vCPUs (AMD EPYC, Intel Xeon)."]}